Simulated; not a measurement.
{"formula": "ZrV4B2", "space_group": "Cmmm", "property": "magnetic ground state among collinear orders", "method": {"name": "r²SCAN", "program": "dft", "known_error": "On metals of V to Ni other than oxides and halides in our tests, it told rightly whether a magnet has a net moment or is an antiferromagnet in 82 of 96, made strong magnets' net moments 14% too large on average, and gave moments to 13 of 22 that have no magnetic order. Its competing phases and elements may have used any of our builds. Put on one zero, their energies agreed within 0.13 meV per atom in nine of ten, but about one magnetic run in fifty ended in another state."}, "notes": ["The moments are spins alone, and a site's is that within a sphere whose radius is about 0.4 of its atom's shortest bond.", "A label such as V1 counts that element's sites, in the structure's order.", "Plain r²SCAN's moments in the antiferromagnetic metals that we tested were about right where the measured ones are large, but 1 to 2 μB too high where those are about 2 μB or less. Plain r²SCAN also gives moments, small or large, to many metals that have no magnetic order."], "caution": "Some of these results are doubtful; see the notes after them.", "structure": {"cell": {"a": 3.443, "b": 14.488, "c": 3.409}, "sites": [["Zr", "2a", 0, 0, 0], ["V", "4i", 0, 0.3287, 0], ["V", "4j", 0, 0.1705, 0.5], ["B", "4j", 0, 0.4386, 0.5]], "relaxed_in": "r²SCAN", "starting_structure": "a calculated one from the Alexandria database"}, "values": {"magnetic_order": "antiferromagnetic", "kind_of_order_is_decided_in_this_method": false, "net_moment_μB_per_formula_unit": 0.0, "site_moments_μB": {"V1": [0.32, -0.32], "V2": [0.34, -0.34]}, "list_of_orders": [{"order": "spins opposed in all of the V1–V2 pairs at 2.42 Å, none of the V1–V1 pairs at 2.84 Å and none of the V2–V2 pairs at 4.93 Å", "energy_meV_per_magnetic_atom": -1.3}, {"order": "spins opposed in all of the V1–V2 pairs at 2.42 Å, all of the V1–V1 pairs at 2.84 Å and none of the V2–V2 pairs at 4.93 Å", "energy_meV_per_magnetic_atom": -1.2}, {"order": "spins opposed in all of the V1–V2 pairs at 2.42 Å, none of the V1–V1 pairs at 2.84 Å and all of the V2–V2 pairs at 4.93 Å", "energy_meV_per_magnetic_atom": -1.1}, {"order": "the ground state's order (spins opposed in all of the V1–V2 pairs at 2.42 Å, all of the V1–V1 pairs at 2.84 Å and all of the V2–V2 pairs at 4.93 Å)", "energy_meV_per_magnetic_atom": -1.0}, {"order": "no moments", "energy_meV_per_magnetic_atom": 0}]}, "ground_state": {"method": "r²SCAN", "program": "dft", "energy_above_hull_meV_per_atom": 90}, "notes_on_the_results": {"notes": ["By their coarse meshes of k-points, the list's energies can be several meV off.", "The magnetic order is undecided, since the lowest states are too close to rank with confidence. The values are for one of them. Spins are opposed in all of the V1–V2 pairs at 2.42 Å and in none at 2.86 Å. DFT often gives a metal weak moments that the real one lacks, so this one's may not be real.", "This is the lowest state found from 26 collinear starts. The list's distances and energies, per V, are from rougher runs with fewer k-points, on the structure relaxed from parallel spins. With the two compared states relaxed and with the full k-points, this state lies 2.3 meV per V below the state without moments. The order that is lowest in the list ends 0.1 meV per V above this one."]}}